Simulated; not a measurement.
{"formula": "As2O3", "space_group": "P2_1/c", "property": "quasiparticle band gap", "method": {"name": "G₀W₀ from r²SCAN, without phonons or spin–orbit coupling, but for the values that name the coupling", "program": "dft", "known_error": "In our tests on 25 oxides such as SnO₂, CaO and LaAlO₃, G₀W₀ from r²SCAN missed 12 measured band gaps by 0.4 eV on average, either way, and lay 0.3 above 13 edges of absorption."}, "notes": ["For the gap with spin–orbit coupling, each band edge is moved as the coupling moves it in r²SCAN.", "Excitons absorb light below this gap: by some tens of meV in a covalent semiconductor, by up to several tenths of an eV in an oxide, and by 1 to 4 eV where molecular ions or separate groups, such as NO₂⁻ or VO₄³⁻, hold them.", "The DFT code gives the quasiparticle levels, and our own scripts extrapolate them in plane waves and k-points and interpolate them onto a denser mesh of k-points.", "Coordinates of k are in the reciprocal axes of the conventional cell.", "The remaining notes are on the crystal's structure and ground state.", "A real form can lie above another if it is made at high pressure or temperature. DFT can also misrank two forms, as r²SCAN puts rutile above anatase, and hcp Co above bcc."], "caution": "The crystal's structure or ground state is in some doubt; see the notes after the results.", "structure": {"cell": {"a": 8.027, "b": 4.553, "c": 10.67, "beta": 124.91}, "sites": [["As", "4e", 0.0542, 0.2282, 0.3755], ["As", "4e", 0.4208, 0.673, 0.3057], ["O", "4e", 0.0958, 0.611, 0.8145], ["O", "4e", 0.1675, 0.6377, 0.1314], ["O", "4e", 0.4606, 0.0525, 0.2865]], "relaxed_in": "r²SCAN+rVV10", "starting_structure": "a measured one from the Crystallography Open Database"}, "values": {"band_gap_eV": 5.5, "gap_type": "indirect", "valence_top_at": "Γ", "conduction_bottom_at": "near k = (0.5, 0.33, 0)", "least_direct_gap_eV": 5.75, "least_direct_gap_at": "Γ", "numerical_error_eV": 0.09, "quasiparticle_weight_at_valence_top": 0.79, "quasiparticle_weight_at_conduction_bottom": 0.82, "gap_between_the_same_states_in_r²SCAN_eV": 3.68, "gap_between_the_same_states_with_bare_exchange_eV": 10.9, "band_gap_with_spin_orbit_eV": 5.49, "least_direct_gap_with_spin_orbit_eV": 5.74}, "measured": ["Measured: band gap 4.0 eV (monoclinic)."], "ground_state": {"method": "r²SCAN+rVV10", "program": "dft", "energy_above_hull_meV_per_atom": 7, "band_gap_eV": 3.63, "magnetic_order": "none"}, "notes_on_the_results": {"notes": ["G₀W₀ starts from r²SCAN without rVV10, whose gap on this structure is 3.68 eV.", "On 18 k-points, with the screening and the empty bands cut off at 100 eV, G₀W₀'s gap is an unconverged 5.09 eV. Extrapolating the mesh, from 12 and 18 points, changes that by −0.01 eV. Extrapolating the basis, by runs with harder PAW files and cutoffs of up to 260 eV on a coarser mesh, and by a remainder that is fitted to higher cutoffs in small cells, changes it by +0.42 eV. An edge lies between the mesh's points, where the correction is interpolated. The numerical error is about ±0.09 eV, mostly from the basis.", "Spin–orbit coupling changes r²SCAN's gap by under 0.02 eV.", "The remaining notes are on the crystal's structure and ground state.", "The crystal lies 7 meV per atom above another structure of this formula, a measured one (COD 9009693) in space group P2_1/c too but with its atoms arranged differently."]}, "run_times": {"this_property": ["G₀W₀@r²SCAN quasiparticle energies with their ground state, 3 runs (20 atoms): from 17 s (12 k-points, 822 bands, 100 eV screening cutoff) to 68 s (2 k-points, 3,141 bands, 260 eV screening cutoff) on 16 vCPUs (AMD EPYC), summing to 1.8 min.", "G₀W₀@r²SCAN quasiparticle energies with their ground state, 3 runs (20 atoms, 2 k-points): from 19 s (822 bands, 100 eV screening cutoff) to 55 s (1,635 bands, 165 eV screening cutoff) on 4 vCPUs (AMD EPYC), summing to 1.9 min.", "r²SCAN+rVV10 single point with band energies, 2 runs (20 atoms, 32 k-points): 10 s (bands at 2 k-points) and 20 s (bands at 9 k-points) on 4 vCPUs (AMD EPYC).", "r²SCAN single point, 2 runs (20 atoms): 7 s (32 k-points) and 23 s (120 k-points) on 4 vCPUs.", "r²SCAN single point with band energies (20 atoms, 32 k-points, bands at 93 k-points): 8 s on 16 vCPUs (AMD EPYC).", "r²SCAN single point with band energies (20 atoms, 32 k-points, bands at 28 k-points): 29 s on 4 vCPUs (Intel Xeon Platinum 8488C).", "r²SCAN+SOC single point with band energies (20 atoms, 32 k-points, with a search for the band edges over many further k-points): 20 s on 16 vCPUs (AMD EPYC).", "r²SCAN single point with band energies (20 atoms, 32 k-points, bands at 2 k-points): 10 s on 4 vCPUs (AMD EPYC).", "Together these used 50 vCPU-minutes."]}}